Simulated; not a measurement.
{"material": "amorphous SiO₂/largely crystalline HfO₂ with an oxide layer of 75% Y and 25% Ga", "family": "dipole layers between amorphous silica and largely crystalline hafnia", "design": {"dopant": "Ga", "codopant": "Y", "share": 75}, "added_cations_1e14_per_cm2": {"Ga": 1.81, "Y": 5.44}, "method": "Learned potentials made this structure. NEP89 quenched the two films, and PET-MAD relaxed them, and then, with every mass set to 25 u, melted the middle of the stack at 5000 K, held it at 3200 K for 4.5 ps, cooled it to 1400 K in 9 ps and then to 100 K, and relaxed it. r²SCAN at 500 eV (PAW, Γ point, dipole correction) then relaxed it for up to 12 steps, towards 0.12 eV/Å. Atoms tagged 0 stayed where the potentials put them, and those tagged 2 moved as one body. The undoped stacks' and crystalline oxides' values were calculated beforehand in the DFT code, with the same PAW files. A threshold shift is the vacuum step of a blank, which is the same stack with a layer of HfO₂, less this stack's.", "check_against_measurements": "This method missed its check: for six elements, differences between mean shifts were 0.32 V off, where 0.25 was allowed and predicting no change gives 0.44. That supports a large change's direction, and not its size. The other quantities are unchecked. No measured shift was compared for Ga. Measured with Y alone, in other stacks: −0.14 V for 0.1 nm of its oxide, and −0.22 V for 0.7 nm (Zheng et al., IEEE Transactions on Electron Devices, 2022).", "limits": "There is no silicon channel, gate metal or fixed charge, and the layer was put at the interface by hand. The potentials have no explicit long-range electrostatics. PET-MAD's energies favour large dipoles more than r²SCAN's do, so it probably exaggerates differences between layers. The slab's free faces can set its gap. The melt's height is fixed by an assumed volume for each oxide, which the added thickness mostly repeats.", "note": "This is one small glass. Its step scatters from glass to glass by 0.6 to 1.2 V, depending on the layer, so only the mean of many is a prediction. A state's shares are as the DFT code divides it among the atoms, and another division would give other shares.", "zero_of_the_shifts": "The blank only adds HfO₂ to HfO₂, which should shift nothing, yet its vacuum step lies 0.26 ± 0.05 V from that of the stack with no layer, for an unknown cause. So the zero of these shifts is unsure by about that much, and those from the blank were mostly more negative than the measured ones. This layer's mean shift is negative from the blank and positive from the stack with no layer, so the calculation doesn't show which way it moves a threshold.", "threshold_shift_of_all_cells_V": {"mean": -0.229, "standard_error": 0.067, "cells": 128, "mean_from_the_stack_with_no_layer": 0.036}, "r2SCAN": {"vacuum_step_hafnia_less_silica_eV": -2.047, "slab_gap_eV": 3.899, "highest_filled_state_shares": {"Si": 0.02, "O": 0.95, "Hf": 0.02, "Y": 0.01, "Ga": 0.0}, "lowest_empty_state_shares": {"Si": 0.0, "O": 0.5, "Hf": 0.32, "Y": 0.01, "Ga": 0.16}, "threshold_shift_V": 0.431, "largest_force_left_eV_per_angstrom": 0.184, "dopants": {"Ga": {"effective_coordination_number": 4.34, "oxygen_bond_angstrom": 1.911, "share_of_its_oxygens_on_Si": 0.22, "share_of_its_oxygens_on_Hf": 0.78}, "Y": {"effective_coordination_number": 5.24, "oxygen_bond_angstrom": 2.27, "share_of_its_oxygens_on_Si": 0.39, "share_of_its_oxygens_on_Hf": 0.57}}, "Si_O_Si_bridges": 43, "oxygens_on_one_Si": 10, "O_O_bonds": 0}, "structure_from_the_learned_potentials": {"cell_angstrom": [10.5, 10.5, 29.0], "elements": "Si O Si O O O O O O Si O O O O Si Si O Si O Si O O O O Si O Si Si O O Si O O Si Si Si O O O Si O Si O O O Si Si Si Si O O O O O O O O O O O Si Si O O Si O O Si O O O O Hf O O O O O O O O O O O Hf Hf Hf O Hf O O O O O Hf Hf O O Hf O Hf O O O Hf O O O O Hf Hf O O Hf O O O O Hf Hf O O Hf Hf O O Hf O O Hf O O O Hf Hf O O O Hf O Hf O Hf O Y Y O Y Ga O Y Y O O O O O O Y O O O Ga O", "tags": "11101010110010101110000110000110000010011010110111100110111000100001110011112122211211121222111221212222121122212221211121121112211112211221222211111111111111111111", "positions_angstrom": [[2.536, 8.356, 13.149], [10.295, 0.896, 10.373], [3.716, 7.443, 15.961], [9.895, 1.526, 6.283], [6.31, 9.666, 12.256], [2.95, 8.216, 5.561], [1.725, 9.59, 13.752], [3.954, 6.67, 8.986], [8.373, 2.018, 11.733], [8.91, 0.593, 11.174], [7.539, 0.433, 5.515], [5.524, 9.154, 5.486], [10.298, 6.014, 11.641], [8.316, 4.594, 7.927], [7.641, 8.837, 12.66], [4.426, 3.384, 8.809], [4.48, 2.942, 10.373], [6.966, 5.31, 8.662], [2.029, 2.121, 10.606], [0.412, 2.685, 6.826], [1.203, 8.597, 7.472], [1.874, 0.763, 8.45], [1.94, 2.366, 6.41], [7.343, 5.445, 10.209], [7.116, 5.847, 11.75], [10.326, 4.081, 6.261], [7.068, 9.426, 5.956], [8.041, 10.284, 8.556], [0.317, 2.795, 8.455], [2.864, 7.339, 14.457], [3.524, 1.956, 11.292], [9.375, 7.399, 7.506], [2.1, 6.208, 7.055], [9.219, 7.242, 5.889], [4.06, 9.236, 6.216], [2.875, 1.327, 7.26], [3.405, 2.404, 12.812], [3.12, 4.274, 8.48], [8.546, 5.795, 5.564], [8.294, 3.118, 12.933], [7.784, 8.603, 14.244], [1.636, 7.568, 6.282], [7.717, 7.37, 11.954], [5.764, 4.244, 8.456], [6.362, 6.831, 8.258], [4.91, 9.518, 11.446], [8.265, 1.59, 6.392], [5.068, 7.791, 8.742], [0.773, 6.941, 10.776], [5.287, 8.63, 10.119], [7.841, 10.388, 10.135], [0.289, 7.352, 5.356], [3.415, 0.221, 6.217], [7.992, 4.676, 12.54], [1.717, 7.609, 11.956], [9.588, 9.929, 8.22], [7.432, 2.538, 14.153], [3.966, 8.681, 12.477], [8.921, 9.926, 12.36], [7.849, 1.303, 7.97], [10.303, 8.498, 8.27], [2.657, 5.803, 8.53], [1.58, 6.019, 9.713], [7.112, 9.356, 7.588], [8.732, 4.411, 6.383], [4.313, 8.902, 7.767], [8.168, 8.371, 5.355], [0.963, 1.656, 9.491], [4.177, 0.43, 11.116], [0.033, 8.066, 9.834], [4.19, 2.051, 7.906], [7.878, 3.098, 5.89], [4.207, 10.379, 17.725], [4.336, 3.3, 20.077], [0.946, 5.885, 19.805], [4.351, 0.758, 19.862], [0.818, 4.244, 23.644], [4.361, 6.229, 19.712], [4.32, 4.244, 23.644], [0.819, 9.493, 23.645], [9.571, 1.835, 21.635], [0.694, 3.144, 19.61], [4.331, 3.798, 15.155], [7.82, 9.492, 23.644], [7.687, 10.097, 17.915], [10.499, 5.28, 13.471], [6.342, 7.437, 19.417], [4.321, 9.493, 23.644], [2.497, 7.223, 19.256], [6.07, 9.81, 21.825], [6.068, 1.837, 21.635], [9.571, 9.81, 21.824], [9.542, 5.798, 17.975], [8.434, 8.594, 16.794], [0.642, 4.422, 18.009], [2.569, 8.342, 23.215], [4.316, 7.052, 23.582], [3.9, 9.01, 16.258], [9.571, 3.093, 23.217], [9.427, 3.176, 17.885], [4.32, 5.678, 22.114], [7.822, 4.243, 23.645], [7.822, 7.051, 23.585], [4.321, 1.803, 23.592], [9.553, 7.091, 19.528], [2.57, 4.562, 21.826], [5.947, 1.083, 17.669], [2.914, 6.778, 17.284], [9.571, 4.557, 21.822], [6.07, 3.092, 23.218], [9.571, 8.342, 23.216], [8.22, 0.716, 16.194], [0.82, 7.051, 23.589], [4.321, 0.431, 22.119], [2.564, 7.088, 21.631], [5.805, 9.076, 18.37], [0.821, 1.802, 23.59], [0.94, 9.455, 16.491], [7.771, 4.595, 18.204], [1.041, 10.037, 18.406], [2.572, 1.84, 21.637], [2.973, 9.09, 18.86], [9.476, 1.919, 19.551], [2.57, 3.094, 23.219], [0.869, 0.729, 20.093], [8.093, 8.472, 19.443], [2.563, 2.269, 19.622], [6.071, 4.56, 21.827], [6.071, 7.086, 21.633], [5.981, 2.098, 19.551], [7.823, 5.914, 20.026], [5.796, 3.725, 18.038], [7.649, 0.679, 19.872], [7.821, 0.428, 22.117], [0.82, 5.68, 22.115], [7.754, 3.182, 19.709], [2.447, 1.019, 18.061], [7.82, 1.801, 23.587], [0.822, 0.43, 22.118], [2.672, 4.003, 18.273], [7.822, 5.677, 22.115], [9.573, 7.085, 21.633], [6.07, 8.343, 23.215], [2.571, 9.814, 21.828], [9.43, 2.602, 15.702], [9.522, 9.722, 15.205], [9.815, 3.359, 13.56], [4.105, 5.409, 13.763], [2.047, 10.458, 15.354], [9.517, 6.347, 14.743], [5.993, 2.724, 15.845], [2.368, 2.81, 14.728], [3.524, 1.005, 15.792], [0.785, 3.849, 16.141], [0.578, 1.192, 15.087], [6.7, 6.366, 17.818], [7.644, 4.27, 16.216], [5.054, 6.653, 15.484], [7.581, 6.83, 15.701], [9.643, 0.314, 18.307], [1.914, 4.838, 13.708], [5.64, 5.759, 12.338], [4.328, 4.608, 18.731], [0.632, 8.298, 19.294]]}, "structure_after_r2SCAN": {"cell_angstrom": [10.5, 10.5, 29.0], "elements": "Si O Si O O O O O O Si O O O O Si Si O Si O Si O O O O Si O Si Si O O Si O O Si Si Si O O O Si O Si O O O Si Si Si Si O O O O O O O O O O O Si Si O O Si O O Si O O O O Hf O O O O O O O O O O O Hf Hf Hf O Hf O O O O O Hf Hf O O Hf O Hf O O O Hf O O O O Hf Hf O O Hf O O O O Hf Hf O O Hf Hf O O Hf O O Hf O O O Hf Hf O O O Hf O Hf O Hf O Y Y O Y Ga O Y Y O O O O O O Y O O O Ga O", "tags": "11101010110010101110000110000110000010011010110111100110111000100001110011112122211211121222111221212222121122212221211121121112211112211221222211111111111111111111", "positions_angstrom": [[2.485, 8.51, 12.878], [10.348, 0.887, 10.361], [3.747, 7.743, 15.557], [9.895, 1.526, 6.283], [6.26, 9.732, 12.198], [2.95, 8.216, 5.561], [1.823, 9.855, 13.423], [3.954, 6.67, 8.986], [8.437, 2.223, 11.488], [8.922, 0.716, 11.106], [7.539, 0.433, 5.515], [5.524, 9.154, 5.486], [10.309, 5.906, 11.635], [8.316, 4.594, 7.927], [7.636, 8.989, 12.602], [4.426, 3.384, 8.809], [4.515, 2.933, 10.365], [6.972, 5.324, 8.593], [2.064, 2.147, 10.571], [0.412, 2.685, 6.826], [1.203, 8.597, 7.472], [1.874, 0.763, 8.45], [1.94, 2.366, 6.41], [7.559, 5.622, 10.05], [7.181, 6.062, 11.536], [10.326, 4.081, 6.261], [7.068, 9.426, 5.956], [8.041, 10.284, 8.556], [0.317, 2.795, 8.455], [2.748, 7.528, 14.207], [3.563, 1.878, 11.196], [9.375, 7.399, 7.506], [2.1, 6.208, 7.055], [9.219, 7.242, 5.889], [4.06, 9.236, 6.216], [2.875, 1.327, 7.26], [3.509, 2.154, 12.749], [3.12, 4.274, 8.48], [8.546, 5.795, 5.564], [8.362, 3.331, 12.693], [7.754, 8.742, 14.181], [1.636, 7.568, 6.282], [7.848, 7.532, 11.887], [5.764, 4.244, 8.456], [6.327, 6.796, 8.112], [4.948, 9.5, 11.269], [8.265, 1.59, 6.392], [5.086, 7.757, 8.671], [0.671, 6.892, 10.723], [5.447, 8.611, 10.006], [7.848, 10.439, 10.132], [0.289, 7.352, 5.356], [3.415, 0.221, 6.217], [7.722, 4.805, 12.466], [1.556, 7.714, 11.844], [9.588, 9.929, 8.22], [7.682, 2.535, 13.918], [3.949, 8.602, 12.204], [8.909, 10.098, 12.351], [7.849, 1.303, 7.97], [10.303, 8.498, 8.27], [2.657, 5.803, 8.53], [1.564, 6.029, 9.688], [7.112, 9.356, 7.588], [8.732, 4.411, 6.383], [4.313, 8.902, 7.767], [8.168, 8.371, 5.355], [0.982, 1.673, 9.476], [4.178, 0.366, 10.879], [-0.072, 8.027, 9.82], [4.19, 2.051, 7.906], [7.878, 3.098, 5.89], [4.531, 10.652, 17.225], [4.523, 3.563, 19.476], [1.119, 6.157, 19.144], [4.625, 1.012, 19.268], [1.043, 4.533, 23.046], [4.558, 6.45, 19.172], [4.545, 4.533, 23.046], [1.044, 9.782, 23.047], [9.796, 2.124, 21.037], [0.936, 3.47, 19.024], [4.642, 4.187, 14.616], [8.044, 9.781, 23.046], [8.015, 10.276, 17.423], [10.844, 5.468, 13.533], [6.496, 7.683, 18.88], [4.546, 9.782, 23.047], [2.672, 7.52, 18.816], [6.295, 10.099, 21.227], [6.293, 2.126, 21.037], [9.796, 10.098, 21.226], [9.698, 6.025, 17.361], [8.977, 8.524, 16.745], [0.837, 4.758, 17.43], [2.794, 8.631, 22.618], [4.541, 7.341, 22.984], [3.878, 9.351, 15.724], [9.796, 3.382, 22.619], [9.69, 3.4, 17.288], [4.545, 5.966, 21.516], [8.047, 4.532, 23.047], [8.047, 7.34, 22.987], [4.546, 2.092, 22.994], [9.668, 7.508, 18.756], [2.794, 4.851, 21.228], [6.329, 1.31, 17.153], [3.02, 7.031, 16.861], [9.796, 4.846, 21.224], [6.295, 3.381, 22.62], [9.796, 8.631, 22.618], [8.679, 0.523, 15.656], [1.045, 7.34, 22.991], [4.546, 0.72, 21.521], [2.789, 7.377, 21.033], [6.054, 9.263, 17.69], [1.046, 2.091, 22.993], [1.237, 9.705, 16.031], [7.988, 4.817, 17.658], [1.32, 10.291, 17.903], [2.797, 2.129, 21.039], [3.236, 9.347, 18.364], [9.739, 2.204, 18.984], [2.795, 3.383, 22.622], [1.136, 1.07, 19.521], [8.161, 8.788, 19.114], [2.763, 2.55, 19.018], [6.296, 4.849, 21.229], [6.296, 7.375, 21.035], [6.233, 2.367, 18.978], [8.065, 6.203, 19.42], [6.0, 3.954, 17.484], [7.902, 0.958, 19.31], [8.046, 0.716, 21.52], [1.044, 5.968, 21.517], [8.003, 3.442, 19.153], [2.701, 1.26, 17.501], [8.045, 2.09, 22.989], [1.046, 0.719, 21.52], [2.888, 4.206, 17.533], [8.047, 5.966, 21.518], [9.798, 7.374, 21.035], [6.295, 8.632, 22.617], [2.796, 10.103, 21.23], [9.707, 2.516, 15.23], [9.953, 9.332, 14.781], [9.873, 3.664, 13.266], [4.271, 5.858, 13.333], [2.478, 10.758, 14.952], [9.944, 7.022, 14.429], [6.065, 2.852, 15.333], [2.692, 3.182, 14.451], [4.094, 1.335, 15.444], [0.82, 4.43, 15.435], [1.16, 1.618, 14.877], [6.828, 6.554, 17.318], [7.857, 4.594, 15.672], [5.108, 7.04, 15.061], [7.819, 6.907, 15.356], [9.918, 0.579, 17.832], [2.236, 5.004, 13.196], [5.625, 6.149, 11.785], [4.509, 4.865, 18.122], [0.849, 8.616, 18.889]]}, "run_times": ["melt and quench of 2 cells with the learned potential PET-MAD, 64 runs (164 atoms): 2,831 to 5,038 s each on 4 vCPUs (AMD EPYC, Intel Xeon).", "r²SCAN relaxation, 128 runs (164 atoms): 103 to 878 s each on 16 vCPUs (AMD EPYC, Intel Xeon).", "HSE06 single point, 4 runs (164 atoms): 434 to 702 s each on 16 vCPUs (AMD EPYC, Intel Xeon)."]}